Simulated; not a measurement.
{"formula": "La2AgIn", "space_group": "Fm-3m", "property": "magnetic moments under pressure", "method": {"name": "r²SCAN, from cells of slightly less and more volume with the shape and atoms relaxed, at 0 K", "program": "dft", "known_error": "In our tests of r²SCAN on three strongly magnetic metals, the net moment's fall with pressure was within 12% of the measured one in two of them, but three times too small in YFe₂, and in 29 crystals whose d ln m/d ln V was 1 or more, another meta-GGA found no magnetic order in half, and typically differed by a factor of two in the rest."}, "caution": "The crystal's structure or ground state is in some doubt; see the notes after the results.", "values": {"log_moment_slope_with_log_volume": -4.57, "hydrostatic_bulk_modulus_GPa": 50.3}, "structure": {"cell": {"a": 7.815}, "sites": [["La", "8c", 0.25, 0.25, 0.25], ["Ag", "4a", 0, 0, 0], ["In", "4b", 0.5, 0.5, 0.5]], "relaxed_in": "r²SCAN", "starting_structure": "a calculated one from the Materials Project"}, "ground_state": {"method": "r²SCAN", "program": "dft", "energy_above_hull_meV_per_atom": 18, "magnetic_order": "ferromagnetic", "kind_of_order_is_decided_in_this_method": false}, "notes_on_the_results": {"notes": ["With 2% less and more volume (steps of 0.02 in ln V), and the shape and atoms relaxed, in the same magnetic order, the pressure changes by +1.04 and −0.97 GPa, which is a bulk modulus of 50.3 GPa.", "The integral of the spin density's size, which is 0.10 μB per atom, changes by +9.42% when squeezed and by −8.87% when stretched, so d ln m/d ln V is −4.57. The net moment changes by +0.034 and −0.032 μB per formula unit.", "The remaining notes are on the crystal's structure and ground state.", "The magnetic order is undecided, since the lowest states are too close to rank with confidence. DFT often gives a metal weak moments that the real one lacks, so this one's may not be real."]}, "run_times": {"this_property": ["r²SCAN relaxation in a fixed cell, 3 runs (4 atoms, 12×12×12 k-mesh, spin-polarised, 1 step): 9 to 14 s each on 16 vCPUs (Intel Xeon), summing to 34 s."]}}